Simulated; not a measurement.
{"material": "amorphous Zr₄₅Sc₂₉Ta₁₉Mg₇ oxide", "nominal_atomic_percent": {"Mg": 2.43, "O": 65.28, "Sc": 10.07, "Ta": 6.6, "Zr": 15.62}, "how_its_cells_were_made": "The learned potential PET-MAD-S 1.6 cooled 6 melts of about 100 atoms (starting temperature 3900 to 4300 K) at 86 to 95 K/ps, with its pressure corrected to DFT's, to 45% of their starting temperature, and then to 300 K in a few ps. VASP, in r²SCAN+rVV10 without spin, then relaxed each glass's atoms and volume at 0 K. Springs kept the hot anions from pairing. So fast a quench leaves more disorder than a real glass has, and the composition may really crystallise or unmix.", "cells": 6, "density": {"method": "The volume that VASP's r²SCAN+rVV10 gave after the learned potential's quench.", "known_error": "It was 4% from the measured density (root mean square) in 45 oxide glasses and dense films.", "g_per_cm3": 5.65}, "thermal_conductivity": {"method": "Calculated by the harmonic theory of Allen and Feldman, in r²SCAN+rVV10 without spin, by our plane-wave PAW DFT code. That relaxed each cell's atoms again at its volume, to 0.003 eV/Å, and found its force constants by perturbation theory, at 500 eV and Γ. They were interpolated to 4×4×4 wavevectors, with the long-ranged forces of the Born charges. A mode's diffusivity sums its couplings to the others by the heat flux, and we gave that sum's delta function a Gaussian's standard deviation of 1.1 to 1.2 meV, which is four spacings of the lower half of the modes. The modes have Bose–Einstein statistics, and the structure is frozen at every temperature. Anharmonicity, the long free paths of sound waves, any electrons' heat and a film's interfaces are left out.", "known_error": "It usually reads low, and it failed its check on films. For about 55 bulk oxide glasses at room temperature, it gave a median 0.8 of the measured value, and 0.65 to 1.1 for eight in ten. About a quarter of those were measured as diffusivities, which we multiplied by our own heat capacities. For 19 oxide and nitride films the median was 0.8 too, but that range was 0.5 to 1.6, and it predicted the changes between one laboratory's films no better than assuming none. In–Zn and In–Ga–Zn oxides read 0.45 to 0.75, and no oxide of Hf or Zr could be checked. Other temperatures are nearly unchecked, and the cold values can be much lower still, as Si₃N₄'s was at 100 K.", "numerical_tests": "In tests on three to fourteen oxide cells each, other k-points, a higher cutoff or HSE06 moved the value at 300 K by under 2%. Twice the atoms moved Al₂O₃'s by 2%, and SiO₂'s by −1 ± 8%. VASP's force constants, with our own sum, agreed within 3% in two cells.", "at_300_k_w_per_m_k": 1.01, "its_standard_error_over_the_cells": 0.02, "by_cell_at_300_k_w_per_m_k": {"1": 1.04, "2": 0.972, "3": 0.952, "4": 1.01, "5": 1.06, "6": 0.995}, "thermal_diffusivity_at_300_k_mm2_per_s": 0.395, "by_temperature_w_per_m_k": {"100 K": 0.468, "150 K": 0.677, "200 K": 0.827, "250 K": 0.932, "300 K": 1.01, "400 K": 1.1, "500 K": 1.14, "600 K": 1.17}}, "minimum_thermal_conductivity": {"method": "Cahill and Pohl's formula, for comparison, with the speeds of sound from Voigt's averages of VASP's r²SCAN+rVV10 elastic constants. For those a learned potential proposed how the ions follow a strain.", "known_error": "For about 75 oxides and nitrides, the value at 300 K was a median 1.0 times the measured one, and 0.7 to 1.6 for eight in ten. Such cells' Young's moduli average about a fifth under the measured ones, so the speeds are probably a tenth low.", "longitudinal_and_transverse_speeds_km_per_s": [5.87, 3.07], "at_300_k_w_per_m_k": 1.1, "at_high_temperature_w_per_m_k": 1.3}, "thermodynamics": {"method": "Our harmonic sums over the same r²SCAN+rVV10 modes of our DFT code, at constant volume.", "known_error": "They weren't checked against measurements. They leave out anharmonicity, expansion, the glass transition and the configurational entropy.", "heat_capacity_j_per_g_k": {"100 K": 0.17, "150 K": 0.271, "200 K": 0.35, "250 K": 0.408, "300 K": 0.45, "400 K": 0.504, "500 K": 0.534, "600 K": 0.552}, "vibrational_entropy_at_300_k_j_per_k_and_mole_of_atoms": 18.5, "zero_point_energy_mev_per_atom": 69.7}, "vibrations": {"method": "Our sums over the same harmonic r²SCAN+rVV10 modes and Allen–Feldman diffusivities of our DFT code, with the cells pooled. A participation ratio is 1 where all atoms share a mode's energy equally.", "known_error": "They weren't checked against measurements. In four cells of various glasses, VASP's wavenumbers agreed within about 5 cm⁻¹ (root mean square). So small a cell describes the lowest band poorly, and overstates a localised mode's participation ratio.", "columns": ["per cent of the modes", "their mean diffusivity in mm²/s", "per cent of the conductivity at 300 K", "their mean participation ratio at Γ", "per cent of the infrared intensity at Γ, by the Born charges of every cell"], "by_wavenumber_per_cm": {"0 to 50": [1.0, 1.287, 4.3, 0.22, 0.1], "50 to 100": [5.3, 0.627, 11.2, 0.24, 0.7], "100 to 150": [8.0, 0.491, 12.8, 0.3, 1.5], "150 to 200": [8.8, 0.449, 12.6, 0.37, 3.0], "200 to 250": [9.0, 0.417, 11.5, 0.42, 6.8], "250 to 300": [8.8, 0.384, 9.9, 0.43, 10.2], "300 to 350": [8.6, 0.354, 8.4, 0.44, 13.7], "350 to 400": [8.1, 0.325, 6.8, 0.42, 16.0], "400 to 450": [8.0, 0.314, 6.0, 0.4, 11.7], "450 to 500": [7.2, 0.304, 4.9, 0.37, 10.4], "500 to 550": [6.6, 0.279, 3.8, 0.33, 9.0], "550 to 600": [5.1, 0.267, 2.5, 0.29, 6.4], "600 to 650": [4.4, 0.262, 1.9, 0.28, 3.3], "650 to 700": [3.3, 0.27, 1.3, 0.28, 2.3], "700 to 750": [2.9, 0.283, 1.1, 0.24, 1.9], "750 to 800": [2.5, 0.229, 0.7, 0.18, 1.5], "800 to 850": [1.3, 0.133, 0.2, 0.1, 0.7], "850 to 900": [0.8, 0.044, 0.0, 0.05, 0.6], "900 to 950": [0.2, 0.061, 0.0, 0.05, 0.1], "950 to 1000": [0.1, 0.035, 0.0, 0.03, 0.1]}}, "dielectric_response": {"method": "Perturbation theory in r²SCAN+rVV10 by our DFT code, on a shifted 2×2×2 mesh, with the ions' part from the harmonic modes at Γ. One soft mode can dominate that part in a cell, so these are medians over every cell.", "known_error": "These weren't themselves checked against measurements. In 356 oxide cells both constants were a median 2% above those of a method in VASP, whose static constant erred by about 25% against measured oxides. That one was 1.6 to 1.8 times too high for five of nine films with much La or Zr, and only 0.4 to 0.6 of the four highest measured constants, those of Nb₂O₅, SrTa₂O₆, LaLuO₃ and a bismuth borate.", "electronic_dielectric_constant": 4.52, "static_dielectric_constant": 21.5, "mean_born_charges_e": {"Mg": 2.23, "O": -2.5, "Sc": 3.89, "Ta": 5.95, "Zr": 5.14}}, "run_times": ["r²SCAN+rVV10 relaxation, perturbation theory with a field and Allen–Feldman sums in our DFT code, 6 runs (96 to 104 atoms): 511 to 652 s each on 16 vCPUs (AMD EPYC, Intel Xeon)."]}